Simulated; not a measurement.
{"material": "amorphous SiO₂/largely crystalline HfO₂ with an oxide layer of 75% Na and 25% In", "family": "dipole layers between amorphous silica and largely crystalline hafnia", "design": {"dopant": "In", "codopant": "Na", "share": 75}, "added_cations_1e14_per_cm2": {"In": 1.81, "Na": 5.44}, "method": "Learned potentials made this structure. NEP89 quenched the two films, and PET-MAD relaxed them, and then, with every mass set to 25 u, melted the middle of the stack at 5000 K, held it at 3200 K for 4.5 ps, cooled it to 1400 K in 9 ps and then to 100 K, and relaxed it. r²SCAN at 500 eV (PAW, Γ point, dipole correction) then relaxed it for up to 12 steps, towards 0.12 eV/Å. Atoms tagged 0 stayed where the potentials put them, and those tagged 2 moved as one body. The undoped stacks' and crystalline oxides' values were calculated beforehand in the DFT code, with the same PAW files. A threshold shift is the vacuum step of a blank, which is the same stack with a layer of HfO₂, less this stack's.", "check_against_measurements": "This method missed its check: for six elements, differences between mean shifts were 0.32 V off, where 0.25 was allowed and predicting no change gives 0.44. That supports a large change's direction, and not its size. The other quantities are unchecked. No measured shift was compared for In. No measured shift was compared for Na.", "limits": "There is no silicon channel, gate metal or fixed charge, and the layer was put at the interface by hand. The potentials have no explicit long-range electrostatics. PET-MAD's energies favour large dipoles more than r²SCAN's do, so it probably exaggerates differences between layers. The slab's free faces can set its gap. The melt's height is fixed by an assumed volume for each oxide, which the added thickness mostly repeats.", "note": "This is one small glass. Its step scatters from glass to glass by 0.6 to 1.2 V, depending on the layer, so only the mean of many is a prediction. A state's shares are as the DFT code divides it among the atoms, and another division would give other shares.", "zero_of_the_shifts": "The blank only adds HfO₂ to HfO₂, which should shift nothing, yet its vacuum step lies 0.26 ± 0.05 V from that of the stack with no layer, for an unknown cause. So the zero of these shifts is unsure by about that much, and those from the blank were mostly more negative than the measured ones.", "threshold_shift_of_all_cells_V": {"mean": -1.382, "standard_error": 0.087, "cells": 126, "mean_from_the_stack_with_no_layer": -1.115}, "r2SCAN": {"vacuum_step_hafnia_less_silica_eV": -0.309, "slab_gap_eV": 3.476, "highest_filled_state_shares": {"O": 0.96, "Si": 0.0, "Hf": 0.04, "In": 0.0, "Na": 0.0}, "lowest_empty_state_shares": {"O": 0.51, "Si": 0.0, "Hf": 0.18, "In": 0.3, "Na": 0.01}, "threshold_shift_V": -0.836, "largest_force_left_eV_per_angstrom": 0.53, "dopants": {"In": {"effective_coordination_number": 5.23, "oxygen_bond_angstrom": 2.149, "share_of_its_oxygens_on_Si": 0.0, "share_of_its_oxygens_on_Hf": 1.0}, "Na": {"effective_coordination_number": 4.48, "oxygen_bond_angstrom": 2.375, "share_of_its_oxygens_on_Si": 0.55, "share_of_its_oxygens_on_Hf": 0.73}}, "Si_O_Si_bridges": 42, "oxygens_on_one_Si": 12, "O_O_bonds": 0}, "structure_from_the_learned_potentials": {"cell_angstrom": [10.5, 10.5, 28.0], "elements": "O O O O O O O O O Si O O Si Si O Si Si Si O O O O O O O Si O O O O O Si O O O O O O O O O O Si Si Si O Si O O O Si O O O Si Si O O Si Si Si O Si O Si Si O O Si O Si Si O Hf O O Hf Hf Hf O O Hf Hf O O O O Hf O O O O Hf Hf Hf Hf Hf O O O O Hf Hf O O O Hf O Hf O O O Hf Hf O O Hf O O Hf O Hf O O O Hf Hf O O O O O O Hf O O O O O O O O O O O In O In Na O O O Na Na O Na Na Na", "tags": "01101110110101000101001000100111001000011100110111111101000100000100111121112212122111121122111111222112222212221121222222121221111122122212111111111111111111", "positions_angstrom": [[2.528, 2.356, 7.671], [5.245, 9.0, 10.167], [8.966, 3.161, 13.299], [9.384, 2.866, 5.398], [3.501, 2.395, 12.073], [1.393, 4.274, 12.57], [2.777, 8.274, 10.518], [5.701, 1.542, 8.057], [3.835, 2.636, 9.606], [2.76, 6.936, 9.636], [9.777, 0.232, 5.668], [1.986, 5.937, 10.67], [1.121, 2.605, 8.445], [0.554, 6.484, 14.83], [4.651, 5.591, 5.129], [5.046, 5.304, 8.283], [5.757, 1.38, 6.444], [9.165, 10.003, 9.676], [10.267, 6.33, 7.484], [9.009, 0.021, 13.127], [6.161, 8.542, 7.786], [0.676, 4.146, 8.289], [3.624, 10.129, 19.377], [8.3, 8.687, 6.117], [2.06, 7.514, 8.269], [2.782, 2.344, 6.053], [4.064, 8.994, 12.521], [6.246, 7.569, 5.343], [6.214, 5.723, 7.251], [8.824, 6.643, 11.986], [10.159, 9.42, 10.88], [8.088, 6.017, 10.672], [2.756, 3.814, 5.365], [6.211, 10.37, 5.969], [3.267, 0.268, 10.632], [10.495, 1.789, 7.604], [9.468, 9.701, 8.123], [2.093, 6.323, 5.96], [4.251, 1.66, 5.831], [7.681, 9.421, 9.851], [1.421, 2.17, 9.993], [7.016, 6.951, 9.839], [6.706, 8.83, 6.289], [8.045, 3.649, 5.985], [3.892, 9.322, 10.936], [9.144, 0.989, 10.4], [3.29, 5.213, 5.947], [7.304, 4.826, 11.43], [0.682, 1.107, 12.251], [4.309, 6.348, 9.356], [4.452, 10.018, 13.747], [5.772, 4.084, 9.078], [5.911, 2.161, 10.904], [3.699, 5.618, 12.74], [1.117, 7.121, 6.998], [5.142, 2.181, 12.397], [1.428, 1.684, 5.404], [7.371, 4.934, 5.157], [9.78, 4.975, 8.25], [2.896, 1.844, 10.64], [6.162, 5.963, 5.646], [6.855, 2.518, 6.008], [9.676, 9.382, 6.552], [8.59, 4.231, 7.425], [10.389, 1.69, 5.972], [6.525, 8.441, 9.371], [3.717, 4.89, 7.478], [0.492, 8.458, 6.307], [9.816, 0.318, 11.804], [9.209, 5.412, 9.673], [5.408, 2.512, 9.371], [2.184, 5.661, 12.311], [3.485, 9.117, 22.871], [2.215, 1.088, 15.779], [6.642, 1.401, 15.726], [0.023, 0.13, 19.213], [1.736, 2.716, 22.441], [1.737, 7.965, 22.439], [1.76, 9.819, 18.444], [6.988, 6.676, 22.808], [5.399, 9.756, 17.55], [3.485, 5.301, 21.34], [5.236, 7.964, 22.44], [2.784, 1.015, 17.636], [5.458, 9.208, 14.694], [3.697, 2.465, 15.391], [4.989, 5.018, 16.166], [10.49, 0.051, 21.34], [0.75, 2.252, 15.084], [6.966, 5.007, 19.246], [10.484, 3.867, 22.864], [5.235, 9.431, 21.051], [1.611, 6.401, 18.324], [7.063, 6.416, 16.228], [5.182, 4.901, 18.211], [8.268, 5.06, 13.239], [5.529, 3.084, 15.605], [6.964, 0.484, 19.235], [10.487, 6.677, 22.807], [3.488, 1.427, 22.813], [1.737, 4.18, 21.049], [8.725, 4.781, 18.32], [0.359, 2.796, 13.261], [8.739, 9.435, 21.047], [1.738, 1.454, 20.859], [8.74, 6.706, 20.853], [8.736, 2.714, 22.434], [10.487, 9.118, 22.865], [8.797, 1.058, 18.735], [6.984, 3.865, 22.86], [5.233, 1.452, 20.853], [6.988, 1.425, 22.804], [9.708, 8.586, 16.748], [6.681, 9.978, 16.151], [5.236, 6.703, 20.856], [9.898, 5.43, 14.447], [5.235, 2.715, 22.434], [8.736, 4.184, 21.046], [8.742, 1.455, 20.851], [10.486, 5.3, 21.339], [1.739, 6.702, 20.856], [6.987, 0.049, 21.338], [0.079, 5.292, 19.09], [3.486, 3.868, 22.867], [7.48, 4.499, 16.647], [6.985, 5.3, 21.339], [3.486, 0.05, 21.345], [8.837, 6.627, 17.265], [3.029, 10.349, 14.419], [6.925, 6.072, 14.251], [0.413, 8.067, 18.262], [8.633, 10.338, 17.042], [1.739, 9.429, 21.047], [8.738, 7.967, 22.436], [5.782, 6.902, 17.747], [3.486, 6.675, 22.811], [10.487, 1.426, 22.811], [5.234, 4.182, 21.045], [0.943, 10.032, 16.574], [6.987, 9.116, 22.864], [5.255, 2.927, 17.761], [2.871, 8.004, 18.296], [1.393, 6.078, 16.21], [7.796, 8.33, 15.737], [10.439, 7.984, 14.989], [4.807, 8.285, 18.978], [5.269, 0.708, 13.035], [4.917, 1.109, 18.623], [8.52, 8.385, 13.449], [9.079, 2.84, 18.093], [3.398, 5.364, 18.993], [1.494, 6.687, 13.457], [1.39, 9.03, 13.133], [4.934, 7.079, 13.749], [5.704, 3.246, 13.471], [8.822, 1.517, 15.051], [2.992, 4.675, 14.971], [5.134, 4.903, 11.319]]}, "structure_after_r2SCAN": {"cell_angstrom": [10.5, 10.5, 28.0], "elements": "O O O O O O O O O Si O O Si Si O Si Si Si O O O O O O O Si O O O O O Si O O O O O O O O O O Si Si Si O Si O O O Si O O O Si Si O O Si Si Si O Si O Si Si O O Si O Si Si O Hf O O Hf Hf Hf O O Hf Hf O O O O Hf O O O O Hf Hf Hf Hf Hf O O O O Hf Hf O O O Hf O Hf O O O Hf Hf O O Hf O O Hf O Hf O O O Hf Hf O O O O O O Hf O O O O O O O O O O O In O In Na O O O Na Na O Na Na Na", "tags": "01101110110101000101001000100111001000011100110111111101000100000100111121112212122111121122111111222112222212221121222222121221111122122212111111111111111111", "positions_angstrom": [[2.528, 2.356, 7.671], [5.249, 9.059, 10.088], [8.703, 2.869, 13.092], [9.384, 2.866, 5.398], [3.58, 2.423, 12.048], [1.419, 4.151, 12.371], [2.791, 8.283, 10.459], [5.701, 1.542, 8.057], [3.84, 2.724, 9.612], [2.758, 6.937, 9.614], [9.777, 0.232, 5.668], [1.942, 5.925, 10.574], [1.121, 2.605, 8.445], [0.334, 6.152, 14.599], [4.651, 5.591, 5.129], [5.046, 5.304, 8.283], [5.757, 1.38, 6.444], [9.205, 9.978, 9.697], [10.267, 6.33, 7.484], [9.226, -0.304, 13.155], [6.161, 8.542, 7.786], [0.676, 4.146, 8.289], [3.318, 9.94, 19.041], [8.3, 8.687, 6.117], [2.06, 7.514, 8.269], [2.782, 2.344, 6.053], [4.097, 9.062, 12.396], [6.246, 7.569, 5.343], [6.214, 5.723, 7.251], [8.662, 6.393, 12.044], [10.302, 9.443, 10.796], [8.0, 5.911, 10.651], [2.756, 3.814, 5.365], [6.211, 10.37, 5.969], [3.272, 0.322, 10.544], [10.495, 1.789, 7.604], [9.468, 9.701, 8.123], [2.093, 6.323, 5.96], [4.251, 1.66, 5.831], [7.751, 9.307, 9.878], [1.427, 2.18, 9.984], [6.942, 6.906, 9.852], [6.706, 8.83, 6.289], [8.045, 3.649, 5.985], [3.872, 9.367, 10.834], [9.094, 0.929, 10.478], [3.29, 5.213, 5.947], [7.144, 4.675, 11.268], [0.62, 1.258, 12.29], [4.307, 6.34, 9.353], [4.452, 10.043, 13.636], [5.791, 4.072, 9.022], [5.945, 2.118, 10.84], [3.617, 5.625, 12.651], [1.117, 7.121, 6.998], [5.214, 2.199, 12.334], [1.428, 1.684, 5.404], [7.371, 4.934, 5.157], [9.78, 4.975, 8.25], [2.903, 1.896, 10.638], [6.162, 5.963, 5.646], [6.855, 2.518, 6.008], [9.676, 9.382, 6.552], [8.59, 4.231, 7.425], [10.389, 1.69, 5.972], [6.534, 8.42, 9.372], [3.717, 4.89, 7.478], [0.492, 8.458, 6.307], [9.903, 0.266, 11.829], [9.174, 5.397, 9.661], [5.407, 2.52, 9.345], [2.104, 5.599, 12.198], [3.2, 8.845, 22.537], [2.174, 1.164, 15.562], [6.573, 1.28, 15.647], [-0.23, -0.092, 18.882], [1.451, 2.444, 22.107], [1.452, 7.693, 22.104], [1.489, 9.634, 18.057], [6.703, 6.404, 22.473], [4.918, 9.681, 17.144], [3.2, 5.029, 21.006], [4.951, 7.692, 22.105], [2.482, 0.995, 17.452], [5.498, 9.168, 14.477], [3.687, 2.433, 15.217], [4.896, 4.946, 16.077], [10.205, -0.22, 21.006], [0.639, 2.3, 15.042], [6.794, 4.732, 18.866], [10.199, 3.595, 22.53], [4.95, 9.16, 20.717], [1.334, 6.194, 18.102], [6.764, 6.203, 16.028], [4.898, 4.784, 18.106], [7.896, 4.721, 13.155], [5.59, 3.002, 15.511], [6.691, 0.153, 18.817], [10.202, 6.406, 22.473], [3.202, 1.155, 22.479], [1.452, 3.909, 20.715], [8.542, 4.481, 17.928], [0.15, 2.961, 13.277], [8.454, 9.164, 20.713], [1.453, 1.182, 20.525], [8.454, 6.434, 20.519], [8.451, 2.442, 22.1], [10.202, 8.847, 22.531], [8.551, 0.826, 18.429], [6.698, 3.593, 22.526], [4.948, 1.181, 20.519], [6.702, 1.154, 22.47], [9.44, 8.305, 16.506], [6.51, 9.861, 16.082], [4.951, 6.432, 20.522], [9.879, 4.91, 14.12], [4.95, 2.443, 22.1], [8.451, 3.912, 20.712], [8.457, 1.184, 20.517], [10.201, 5.028, 21.005], [1.454, 6.431, 20.522], [6.702, -0.223, 21.004], [-0.201, 5.008, 18.785], [3.201, 3.596, 22.533], [7.366, 4.2, 16.045], [6.7, 5.029, 21.005], [3.201, -0.222, 21.01], [8.622, 6.286, 16.956], [3.035, 10.336, 14.319], [6.729, 6.075, 14.059], [0.13, 7.859, 18.028], [8.535, 10.151, 16.747], [1.454, 9.157, 20.713], [8.453, 7.696, 22.101], [5.571, 6.758, 17.644], [3.201, 6.404, 22.477], [10.202, 1.154, 22.477], [4.949, 3.91, 20.71], [0.838, 9.786, 16.178], [6.702, 8.845, 22.53], [5.118, 2.828, 17.592], [2.587, 7.786, 17.986], [1.151, 5.827, 16.005], [7.487, 8.123, 15.752], [10.028, 7.557, 14.771], [4.517, 8.198, 18.62], [5.316, 0.767, 13.039], [4.593, 0.982, 18.322], [8.216, 8.203, 13.31], [8.872, 2.551, 17.657], [3.057, 5.125, 18.752], [1.344, 6.557, 13.337], [0.992, 9.075, 13.747], [4.892, 7.163, 13.417], [5.846, 3.314, 13.353], [8.825, 1.373, 15.061], [3.02, 4.66, 14.779], [4.952, 4.831, 11.196]]}, "run_times": ["melt and quench of 2 cells with the learned potential PET-MAD, 64 runs (158 atoms): 2,750 to 7,012 s each on 4 vCPUs (AMD EPYC, Intel Xeon).", "r²SCAN relaxation, 126 runs (158 atoms): 117 to 786 s each on 16 vCPUs (AMD EPYC, Intel Xeon).", "HSE06 single point, 4 runs (158 atoms): 365 to 646 s each on 16 vCPUs (AMD EPYC)."]}